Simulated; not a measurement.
{"formula": "Sc2RuPt", "space_group": "P4/mmm", "property": "Mössbauer parameters", "of": {"nucleus": "99Ru"}, "method": {"name": "r²SCAN", "program": "dft", "known_error": "In our tests its isomer shifts missed 11 measured ones by 0.06 mm/s on average, of a range of 1.9."}, "notes": ["The parameters are for atoms at rest. Velocities are for the γ ray of 89.4 keV. The coupling is eQVzz, for the excited level's tabulated quadrupole moment Q of +231 mb (Stone, IAEA, INDC(NDS)-0833, 2021).", "The isomer shift is against Ru metal, from the density at the nucleus by a straight line that is fitted to the measured shifts of 11 sites. Four of those are complex ions, which we calculated in salts of our own choice. We haven't compared this nucleus's calculated couplings with measured ones.", "Spin–orbit coupling is left out, which can move the gradients at and beside Pt. In our tests it moved some heavy elements' by next to nothing, and Bi's in Bi₂Se₃ by over half."], "values": {"sites": {"Ru": {"isomer_shift_mm_per_s": -0.13, "quadrupole_coupling_mm_per_s": 0.19, "Vzz_1e21_V_per_m2": 2.46, "asymmetry": 0, "Vzz_axis": "along c"}}}, "structure": {"cell": {"a": 3.262, "c": 6.342}, "sites": [["Sc", "2g", 0, 0, 0.2413], ["Ru", "1c", 0.5, 0.5, 0], ["Pt", "1d", 0.5, 0.5, 0.5]], "relaxed_in": "r²SCAN", "starting_structure": "a calculated one from the Alexandria database"}, "ground_state": {"method": "r²SCAN", "program": "dft", "energy_above_hull_meV_per_atom": 0, "magnetic_order": "none"}, "notes_on_the_results": {"notes": ["By Löwdin's projections, Ru's d orbitals hold 7.57 electrons, and dxy + dx²−y² − (dxz + dyz)/2 − dz² is 0.00, with z along the axis of Vzz. These counts move charge from anions to cations, so they compare only between sites with like neighbours, and to about 0.03 electron. A positive imbalance makes Vzz more positive, but uneven p orbitals, which aren't counted, often outweigh it."]}, "run_times": {"this_property": ["r²SCAN single point with electric field gradients (4 atoms, 14,976 k-points): 13 s on 16 vCPUs (AMD EPYC).", "r²SCAN single point with electric field gradients (4 atoms, 5,776 k-points): 21 s on 4 vCPUs (AMD EPYC).", "r²SCAN single point (4 atoms, 3,150 k-points): 19 s on 4 vCPUs (AMD EPYC).", "Together these used 6.1 vCPU-minutes."]}}